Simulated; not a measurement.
{"formula": "Cu2ZnSiSe4", "space_group": "Pmn2_1", "property": "Pockels effect", "method": {"name": "r²SCAN perturbation theory for χ⁽²⁾, the Raman tensors, the Born charges and the vibrations at Γ, in a clamped cell at 0 K and at low optical frequency", "program": "The DFT code, with our own scripts for combining those by Veithen, Gonze and Ghosez's formula", "known_error": "In our tests on three crystals whose gaps in r²SCAN are under 1.5 eV, CdSe's r was 0.9 times the measured one, GaAs's 1.4 times, and CuCl's had the wrong sign."}, "notes": ["r is in Voigt's notation, with x, y and z along a, b and c. Symmetry gives the entries that aren't listed, and all change sign in the inverted crystal.", "Each largest value is over all polarisations of the light and directions of the field. The field's sense, which isn't given, is the one that makes r positive, and its parts' signs follow that.", "A field E changes the refractive index n by −n³rE/2.", "The remaining notes are on the crystal's structure and ground state.", "r²SCAN puts Cu's and Ag's filled d levels too high, so such a compound's gap is typically 0.6 to 1.1 eV too narrow, and can close."], "caution": "Some of these results are doubtful; see the notes after them.", "structure": {"cell": {"a": 7.738, "b": 6.772, "c": 6.452}, "sites": [["Cu", "4b", 0.2478, 0.1732, 0], ["Zn", "2a", 0, 0.3484, 0.4899], ["Si", "2a", 0, 0.6688, 0.99], ["Se", "2a", 0, 0.3494, 0.8726], ["Se", "2a", 0, 0.6813, 0.3472], ["Se", "4b", 0.2399, 0.8369, 0.8704]], "relaxed_in": "r²SCAN", "starting_structure": "a calculated one from the Materials Project"}, "values": {"largest_r_pm_per_V": 2.94, "largest_n3r_pm_per_V": 69.8, "largest_n3r_over_the_permittivity_along_the_field_pm_per_V": 6.72, "of_the_largest_r": {"light_polarised": "along c", "field": "along c", "electrons_part_pm_per_V": 2.52, "ions_part_pm_per_V": 0.41, "clamped_permittivity_along_the_field": 10.4, "vibrations_that_give_most": [{"frequency_cm-1": 198, "part_pm_per_V": 0.68, "kinetic_energy": "66% on Se and 26% on Cu"}, {"frequency_cm-1": 215, "part_pm_per_V": 0.28, "kinetic_energy": "90% on Se"}, {"frequency_cm-1": 222, "part_pm_per_V": -0.21, "kinetic_energy": "60% on Se and 35% on Zn"}]}, "r_pm_per_V": {"r33": -2.94, "r23": 1.28, "r42": 0.91, "r51": 0.47, "r13": 0.39}, "electrons_parts_pm_per_V": {"r33": -2.52, "r23": 0.64, "r42": 0.63, "r51": 0.13, "r13": 0.14}, "ions_parts_pm_per_V": {"r33": -0.41, "r23": 0.64, "r42": 0.28, "r51": 0.34, "r13": 0.24}, "refractive_indices_for_light_polarised": {"along a": 2.775, "along b": 2.84, "along c": 2.876}}, "ground_state": {"method": "r²SCAN", "program": "dft", "energy_above_hull_meV_per_atom": 4, "magnetic_order": "none"}, "notes_on_the_results": {"notes": ["The electrons' response keeps r²SCAN's own gap, which is about 0.9 eV on its k-mesh, though a mesh can miss the band edges. The cell is clamped, as above its acoustic resonances, so the part that a piezoelectric strain adds is left out.", "The product n³r is largest for about the same light and field as r.", "The ratio of n³r to the clamped permittivity along the field is largest for about the same light and field as r.", "The k-points, the basis and the real-space grids leave an error of up to about 24% of the largest entry of χ⁽²⁾ or of the Raman tensors. That is the program's own bound, whose part from the k-points was 2 to 25 times the true error in our tests. Where copper's 3d shell is filled, it lies too high in r²SCAN, which tends to make the gap far too narrow, so the electrons' response may be several times too large."]}, "run_times": {"this_property": ["r²SCAN DFPT Raman tensors and χ⁽²⁾ with their ground state (16 atoms, 48 k-points, 8×8×8 k-mesh for the field's response in a reduced basis): 72 min on 16 vCPUs (AMD EPYC).", "r²SCAN DFPT Γ-point phonons, permittivity and Born charges with their ground state (16 atoms, 72 k-points, 1,440-point k-mesh for the field's response in a reduced basis): 43 min on 16 vCPUs (AMD EPYC).", "Together these used 31 vCPU-hours."]}}